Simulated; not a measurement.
{"formula": "LiTlTiF6", "space_group": "P312", "property": "refractive index and optical absorption", "method": {"name": "r²SCAN by independent particles, moved to HSE06's gap, without excitons, local fields, phonons or spin–orbit coupling", "program": "dft", "known_error": "In our tests on 54 crystals with direct gaps over 1.2 eV, it missed the refractive index measured below the gap by 3% on average, while Abbe numbers were about a quarter too high, and absorption near the edge was often only half the measured."}, "notes": ["If p, d or f levels of Tl form a band edge, spin–orbit coupling mixes them, which can brighten a weak or forbidden transition, though not one that parity forbids.", "The onsets share the error of HSE06's gap. We have no test on such crystals, and in our tests on other compounds of early transition metals HSE06 was usually wider than the measured gap, mostly an edge of absorption, by 0.4 to 1.0 eV.", "In our tests on five halides of Tl or Pb, HSE06's gap with the coupling was 0.4 to 1.0 eV narrower than the measured one.", "The remaining notes are on the crystal's structure and ground state.", "The gap of a halide in r²SCAN is typically 25 to 35% too narrow, by our tests."], "structure": {"cell": {"a": 5.214, "c": 6.027}, "sites": [["Li", "1a", 0, 0, 0], ["Tl", "1d", "1/3", "2/3", 0.5], ["Ti", "1e", "2/3", "1/3", 0], ["F", "6l", 0.3539, 0.0601, 0.8218]], "relaxed_in": "r²SCAN", "starting_structure": "a calculated one from the Alexandria database"}, "values": {"refractive_index_at_long_wavelengths": 1.61, "electronic_permittivity": 2.6, "refractive_index_at_589_nm": 1.64, "refractive_index_at_589_nm_by_polarisation": {"across c": 1.63, "along c": 1.65}, "birefringence_at_long_wavelengths": 0.017, "birefringence_at_589_nm": 0.02, "abbe_number": 34, "onset_of_direct_absorption_at_1_per_μm_eV": 5.0, "onset_above_band_gap_eV": 0.1, "onset_of_direct_absorption_at_10_per_μm_eV": 5.11, "direct_absorption_at_589_nm_per_μm": 0, "efficiency_of_an_ideal_solar_cell_0.5_μm_thick_by_direct_absorption_percent": 0.0}, "ground_state": {"method": "r²SCAN", "program": "dft", "energy_above_hull_meV_per_atom": 16, "magnetic_order": "none"}, "notes_on_the_results": {"notes": ["Every transition is moved up by 1.07 eV, which makes the least direct gap 4.95 eV, as in HSE06. The band gap in HSE06 is 4.90 eV, and without phonons nothing is absorbed between the two.", "The transition across r²SCAN's least direct gap, at A, is weak: its Kane energy 2|p|²/m is 0.13 eV, as a mean over polarisations (0.00 across c and 0.39 along c). The first transition at that point whose mean Kane energy is 1 eV or more lies 2.30 eV higher.", "The polarisations' onsets lie close together: their spread, from where one reaches 1 per μm to where all do, is 0.05 eV.", "Up to 12 eV, the mean ε₂, smoothed by 0.1 eV, has peaks of 2.0 at 5.3 eV, 5.6 at 7.3 eV, 3.1 at 8.2 eV and 4.2 at 9.7 eV."]}, "run_times": {"this_property": ["HSE06 single point with band energies (9 atoms, 48 k-points, bands at 5 k-points): 9 s on 16 vCPUs (AMD EPYC).", "r²SCAN single point with independent-particle optics (9 atoms, 150 k-points, 75-point k-mesh for the optics, 70 bands, k·p interpolation between the k-points): 28 s on 4 vCPUs (Intel Xeon).", "r²SCAN single point with independent-particle optics (9 atoms, 150 k-points, 1 k-point for the optics, 22 empty bands): 14 s on 4 vCPUs (Intel Xeon).", "Together these used 5.2 vCPU-minutes."]}}